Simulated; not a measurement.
{"formula": "MgRhPtGa", "space_group": "F-43m", "property": "relaxed structure and formation energy", "method": {"name": "r²SCAN", "program": "our DFT code", "known_error": "On alloys and other crystals with few anions or none in our tests, it missed measured formation enthalpies by 0.05 eV per atom and volumes by 1.5% on average. Its competing phases and elements may have used any of our builds. Put on one zero, their energies agreed within 0.13 meV per atom in nine of ten, but about one magnetic run in fifty ended in another state."}, "notes": ["A learned potential took the relaxation's first steps, and DFT finished it. No distortion of lower symmetry was looked for, except any that an order of spins or orbitals brings, so the crystal may be unstable against one.", "The values with spin–orbit coupling rest on a further run, with no atom moved. All the others leave it out. In our tests on six compounds, our DFT code and VASP differed by 0.01 eV per atom on average in the coupling's effect on the formation energy.", "The hull is built from a list of measured and predicted phases of these elements, in the same method. Most of those were relaxed by a learned potential and then loosely by DFT, which in a few left the potential's cell as it was.", "In our tests the cohesive energies of 22 transition metals missed by 0.4 eV per atom on average, and a compound carries its elements' errors in proportion.", "The states at the Fermi level are averaged over about 0.1 eV.", "The formation energy is relative to hcp Mg, fcc Rh, fcc Pt and α-Ga.", "Our list of phases has no other structure of this formula, so none was compared."], "caution": "Some of these results are doubtful; see the notes after them.", "values": {"formation_energy_eV_per_atom": -0.771, "energy_above_hull_meV_per_atom": 61, "cohesive_energy_eV_per_atom": 4.69, "band_gap_eV": 0.0, "states_at_fermi_level_per_eV_per_atom": 0.5, "unenhanced_sommerfeld_coefficient_mJ_per_K2_per_mol_of_atoms": 1.17, "density_g_per_cm3": 11.36, "volume_Å3_per_atom": 14.32, "magnetic_order": "none", "formation_energy_with_spin_orbit_eV_per_atom": -0.753, "band_gap_with_spin_orbit_eV": 0.0, "states_at_fermi_level_with_spin_orbit_per_eV_per_atom": 0.46, "dimensions_of_bonding": 3, "is_polar": false, "nearest_neighbours_Å": {"Mg–Pt": 2.65, "Mg–Rh": 2.65, "Rh–Ga": 2.65}, "neighbours": {"Mg": "4 Rh at 2.65 Å, 4 Pt at 2.65 Å and 6 Ga at 3.06 Å", "Rh": "4 Ga at 2.65 Å, 4 Mg at 2.65 Å and 6 Pt at 3.06 Å", "Pt": "4 Mg at 2.65 Å, 4 Ga at 2.65 Å and 6 Rh at 3.06 Å", "Ga": "4 Rh at 2.65 Å, 4 Pt at 2.65 Å and 6 Mg at 3.06 Å"}, "lowest_mixture_of_other_formulas": [{"formula": "Mg5Pt6Ga", "space_group": "Immm", "share_of_atoms": 0.5, "formation_energy_eV_per_atom": -0.889, "structure_is_from": "Alexandria"}, {"formula": "MgRh6Ga5", "space_group": "Immm", "share_of_atoms": 0.5, "formation_energy_eV_per_atom": -0.773, "structure_is_from": "Alexandria"}], "energy_above_that_mixture_meV_per_atom": 61}, "structure": {"cell": {"a": 6.12}, "sites": [["Mg", "4a", 0, 0, 0], ["Rh", "4c", 0.25, 0.25, 0.25], ["Pt", "4d", 0.75, 0.75, 0.75], ["Ga", "4b", 0.5, 0.5, 0.5]], "relaxed_in": "r²SCAN", "before_relaxation": {"source": "a calculated one from the Alexandria database", "space_group": "F-43m", "cell": {"a": 6.179}, "sites": [["Mg", "4a", 0, 0, 0], ["Rh", "4c", 0.25, 0.25, 0.25], ["Pt", "4d", 0.75, 0.75, 0.75], ["Ga", "4b", 0.5, 0.5, 0.5]]}}, "notes_on_the_results": {"notes": ["In a separate calculation of its elastic constants at 0 K, a strain lowered the structure's energy, so it came out mechanically unstable. These values are for it undistorted.", "No lower state came from starting with parallel or opposed spins."]}, "run_times": {"relaxation_and_ground_state": ["The learned potential PET-MAD, first guess at the structure, which DFT may not use (4 atoms): 11 s on 4 vCPUs (Intel Xeon).", "Our DFT code, r²SCAN single point, 7 runs: from 5 s (4 atoms, 8×8×8 k-mesh, light settings) to 17 s (8 atoms, 256 k-points, spin-polarised, light settings) on 4 vCPUs (AMD EPYC), summing to 56 s.", "Our DFT code, r²SCAN relaxation, 2 runs (4 atoms, 4 steps): 8 s (9×9×9 k-mesh) and 18 s (15×15×15 k-mesh) on 4 vCPUs (AMD EPYC).", "Our DFT code, r²SCAN single point with band energies (4 atoms, 9×9×9 k-mesh, bands at 132 k-points): 6 s on 4 vCPUs (AMD EPYC).", "Our DFT code, r²SCAN single point with density of states (4 atoms, 13×13×13 k-mesh): 8 s on 4 vCPUs (AMD EPYC).", "Our DFT code, r²SCAN+SOC single point with density of states (4 atoms, 13×13×13 k-mesh): 12 s on 16 vCPUs (AMD EPYC).", "Together these used 10 vCPU-minutes."]}}